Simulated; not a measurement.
{"formula": "La3Ni2Sn7", "space_group": "Cmmm", "property": "orbital make-up of the electronic states", "method": {"name": "r²SCAN, with Löwdin's projections of the states", "program": "our DFT code", "known_error": "In our tests on 61 crystals, our DFT code and VASP agreed within 0.05 eV on a centre and 1 point on a share nine times in ten, but another choice of orbitals often changes a share by 10 to 60% of itself, and typically moves a centre by 0.1 eV, or by 0.3 for an early metal's d and 0.7 for a metal's p."}, "notes": ["Our DFT code projects the states on free atoms' orbitals, made orthogonal by Löwdin's method, and our own script averages over energy, so counts and shares are approximate.", "A shell's centre is the mean energy of the middle 80% of its filled states, over all its element's atoms, and its marks are the means around their 10% and 90% points. Its count includes its share of the bonds, so a formally empty shell has one too.", "Energies are from the Fermi level, and states are counted down to −12 eV, or −17 for La 5d, Sn 5s and Sn 5p. A shell may have gaps between its marks, so its centre is a mean and needn't be a level. Weight in a distant band can pull a mark far out, and the centre too.", "Densities of states are of both spins, and are converged to about 5%, except beside narrow peaks and in dips. Those at the Fermi level are averaged over about 0.1 eV, so beside a steep edge they take in its tail.", "The rest of the states lies in shells that aren't named, such as most elements' outer s, or in no orbital, as between the atoms. Most metals' empty p shells aren't projected on, so their neighbours' counts and shares take in part of that weight.", "The d shell of La is wide enough to take in part of the neighbours' states, so its weight in the filled states and at the Fermi level can be too high.", "The f shell of La is empty in the free atom, so its count is mixed in from other states, and its weight in the filled states and at the Fermi level depends much on the projection.", "These states are calculated without spin–orbit coupling, which would split Sn 5p."], "values": {"filled_shells": {"La 5d": {"electrons_per_atom": 2.3, "centre_eV": -2.42, "lower_mark_eV": -7.4, "upper_mark_eV": -0.4}, "La 4f": {"electrons_per_atom": 0.2, "centre_eV": -1.4, "lower_mark_eV": -4.7, "upper_mark_eV": -0.2}, "Ni 3d": {"electrons_per_atom": 8.9, "centre_eV": -2.09, "lower_mark_eV": -3.1, "upper_mark_eV": -1.0}, "Sn 5s": {"electrons_per_atom": 1.4, "centre_eV": -7.44, "lower_mark_eV": -9.5, "upper_mark_eV": -3.4}, "Sn 5p": {"electrons_per_atom": 2.6, "centre_eV": -2.79, "lower_mark_eV": -6.6, "upper_mark_eV": -0.8}}, "states_at_the_fermi_level_per_eV_per_atom": 0.34, "mean_states_per_eV_per_atom_in_ranges_from_the_fermi_level": {"−1.5 to 0 eV": 0.61, "−0.3 to 0 eV": 0.42, "0 to 0.3 eV": 0.3, "0 to 1.5 eV": 0.55}, "shares_at_the_fermi_level_percent": {"Sn 5p": 39, "La 5d": 26, "Ni 3d": 16, "Sn 5s": 8, "La 4f": 7, "the rest": 4}, "states_at_the_fermi_level_per_eV_per_atom_of_its_element": {"La 5d": 0.36, "La 4f": 0.091, "Ni 3d": 0.32, "Sn 5s": 0.049, "Sn 5p": 0.23}}, "structure": {"cell": {"a": 4.621, "b": 27.708, "c": 4.645}, "sites": [["La", "2a", 0, 0, 0], ["La", "4j", 0, 0.3153, 0.5], ["Ni", "4i", 0, 0.1277, 0], ["Sn", "2c", 0.5, 0, 0.5], ["Sn", "4i", 0, 0.2183, 0], ["Sn", "4i", 0, 0.4101, 0], ["Sn", "4j", 0, 0.0898, 0.5]], "relaxed_in": "r²SCAN", "starting_structure": "a calculated one from the Materials Project"}, "ground_state": {"method": "r²SCAN", "program": "our DFT code", "energy_above_hull_meV_per_atom": 0, "magnetic_order": "none"}, "notes_on_the_results": {"notes": ["Within 1.5 eV of the Fermi level the density of states, per eV and atom and averaged over about 0.1 eV, is highest (1.05) at the upper end of that range. Within 1.5 eV of the Fermi level it is lowest (0.29) at +0.25 eV."]}, "run_times": {"this_property": ["Our DFT code, r²SCAN single point with density of states (12 atoms, 8×8×8 k-mesh, 3,150-point k-mesh for the density of states): 1.8 min on 16 vCPUs (AMD EPYC)."]}}